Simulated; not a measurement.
{"formula": "BaPd4Au8", "space_group": "I4/mmm", "property": "Bader charges", "method": {"name": "r²SCAN, with Bader's analysis of the density", "program": "our DFT code", "known_error": "In our tests on over 100 crystals, our DFT code's and VASP's mean charges of an element differed by 0.01 e in the median, and by about 0.3 e at most, in perchlorates, where our DFT code's match a calculation with all the electrons."}, "notes": ["Sites are numbered by element in the order of the structure's list, and are given only where an element's atoms differ by 0.05 e or more.", "A Bader charge is not an oxidation state: in a salt it's usually smaller, and in an alloy it also counts how the atoms share the space.", "Our own script averages the atoms' charges, and gives any maximum of the density on a bond between two like atoms of a non-metal or metalloid to those atoms.", "Electrons between the atoms, as in an electride, count as an atom's unless the density has a maximum there.", "The values leave out spin–orbit coupling."], "structure": {"cell": {"a": 9.331, "c": 5.589}, "sites": [["Ba", "2a", 0, 0, 0], ["Pd", "8f", 0.25, 0.25, 0.25], ["Au", "8i", 0.3457, 0, 0], ["Au", "8j", 0.2748, 0.5, 0]], "relaxed_in": "r²SCAN", "starting_structure": "a calculated one from the Alexandria database"}, "values": {"mean_charges_e": {"Ba": 1.39, "Pd": -0.03, "Au": -0.16}, "charges_of_unlike_sites_e": {"Au1": -0.11, "Au2": -0.21}, "mean_basin_volumes_Å3": {"Ba": 22.6, "Pd": 15.9, "Au": 19.6}}, "ground_state": {"method": "r²SCAN", "program": "our DFT code", "energy_above_hull_meV_per_atom": 31, "magnetic_order": "none"}, "run_times": {"this_property": ["Our DFT code, r²SCAN single point with Bader charges (13 atoms, 360 k-points): 49 s on 4 vCPUs (AMD EPYC)."]}}